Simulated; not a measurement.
{"formula": "KAgCoCl6", "space_group": "C2", "property": "magnetic ground state among collinear orders", "method": {"name": "r²SCAN+U+rVV10 (U = 2.3 eV on Co)", "program": "dft", "known_error": "On oxides and halides with a U in our tests, it told rightly whether a magnet has a net moment or is an antiferromagnet in 158 of 184, missed measured ordered moments by 0.3 μB on average, and gave an order to 10 of 11 that really have none. Its competing phases and elements may have used any of our builds. Put on one zero, their energies agreed within 0.13 meV per atom in nine of ten, but about one magnetic run in fifty ended in another state."}, "notes": ["The moments are spins alone, and a site's is that within a sphere whose radius is about 0.4 of its atom's shortest bond.", "A label such as Cl2 counts that element's sites, in the structure's order.", "The crystal's structure is within 0.1 Å of space group P312.", "With a U, an order of the d orbitals can distort a crystal far more than it really does."], "caution": "Some of these results are doubtful; see the notes after them.", "values": {"magnetic_order": "antiferromagnetic", "kind_of_order_is_decided_in_this_method": false, "net_moment_μB_per_formula_unit": 0.0, "site_moments_μB": {"Ag": [0.61, -0.61], "Co": [2.68, -2.68], "Cl2": [0.22, -0.22], "Cl1": [0.23, -0.23], "Cl3": [0.22, -0.22]}, "list_of_orders": [{"order": "the ground state's order (spins opposed in none of the Co–Co pairs at 6.36 Å and all at 6.79 Å)", "energy_meV_per_magnetic_atom": -0.5}, {"order": "parallel spins", "energy_meV_per_magnetic_atom": 0}, {"order": "spins opposed in 2/3 of the Co–Co pairs at 6.36 Å and all at 6.79 Å", "energy_meV_per_magnetic_atom": 4.2}, {"order": "spins opposed in 2/3 of the Co–Co pairs at 6.36 Å and none at 6.79 Å", "energy_meV_per_magnetic_atom": 8.1}]}, "structure": {"cell": {"a": 6.34, "b": 11.058, "c": 6.79, "beta": 90.18}, "sites": [["K", "2a", 0, 0, 0], ["Ag", "2b", 0, 0.6658, 0.5], ["Co", "2b", 0, 0.3327, 0.5], ["Cl", "4c", 0.1258, 0.496, 0.7111], ["Cl", "4c", 0.177, 0.1857, 0.7078], ["Cl", "4c", 0.1878, 0.8181, 0.7085]], "relaxed_in": "r²SCAN+U+rVV10 (U = 2.3 eV on Co)", "starting_structure": "a calculated one from the Alexandria database"}, "ground_state": {"method": "r²SCAN+U+rVV10", "program": "dft", "energy_above_hull_meV_per_atom": 77}, "notes_on_the_results": {"notes": ["By their coarse meshes of k-points, the list's energies can be several meV off.", "The crystal's relaxation began in space group P312 with 9 atoms in the primitive cell, and didn't keep that symmetry.", "The magnetic order is undecided, since the lowest states are too close to rank with confidence. One of them has a net moment of 5.0 μB per formula unit, and the values are for another. Spins are parallel out to 6.37 Å, and opposed in all of the Ag–Ag pairs at 6.79 Å and in all of the Co–Co pairs at 6.79 Å. The spins form alternating (001) layers, 6.8 Å apart. With its spins parallel, the net moment is 5.00 μB per formula unit, which counts the spin outside the spheres too.", "This is the lowest state found from 27 collinear starts. The list's distances and energies, per Ag or Co atom, are from rougher runs with fewer k-points, on one structure close to the final one. With the two compared states relaxed and with the full k-points, this state lies 0.5 meV per Ag or Co atom below parallel spins. In the rougher runs, an opposed order at −0.5 meV per Ag or Co atom has a gap in r²SCAN+U+rVV10 that is 0.08 eV wider than parallel spins'. The list leaves out further states, from +10.3 up.", "The starting structure's symmetry leaves electrons in a partly filled degenerate level, which this order's lower symmetry splits. Parallel spins weren't found with the same distortion, so the small difference between the two may hold more than a coupling of the spins.", "The electrons with a U may settle in several states, and this is the lowest that a search found in this cell. The orbitals with a U have less symmetry than the starting structure, and the atoms were free to follow.", "The crystal has moments on Ag, which has no U, and in our tests on such compounds the gap in r²SCAN+U+rVV10 was typically a third of HSE06's."]}}